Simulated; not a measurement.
{"formula": "Y2Ni2In", "space_group": "P4/mbm", "property": "surface energy and work function", "of": {"face": "(1 0 0)", "termination": "Y, with Ni at 0.45 Å beneath it as cut"}, "method": {"name": "r²SCAN on a slab", "program": "dft", "known_error": "In our r²SCAN tests, work functions were 0.2 eV too low on average and up to 0.7 (37 faces of 16 crystals), and five elements' mean surface energies within 21% of measurement; compounds' are untested."}, "notes": ["The slab has no spin, so any moment that Ni would take up at the face is left out.", "The surface stress is rough: in our test on one face of a metal, it went from 0.8 to 1.9 N/m with the mesh and the thickness.", "The cut breaks 14.8 Y–In (3.27 Å), 14.8 Y–Ni (2.82 Å) and 7.4 Ni–In (2.95 Å) bonds per nm², for the two new faces together.", "The slab is bare and stoichiometric. A learned potential (PET-OMat) chose its cut and starting positions, from which r²SCAN relaxed it. A reconstruction may have been missed, and no other thickness was tried.", "The remaining notes are on the crystal's structure and ground state.", "A real form can lie above another if it is made at high pressure or temperature. DFT can also misrank two forms, as r²SCAN puts rutile above anatase, and hcp Co above bcc."], "structure": {"cell": {"a": 7.374, "c": 3.656}, "sites": [["Y", "4g", 0.1776, 0.6776, 0], ["Ni", "4h", 0.3833, 0.8833, 0.5], ["In", "2b", 0, 0, 0.5]], "relaxed_in": "r²SCAN", "starting_structure": "a calculated one from the Materials Project", "slab": {"atoms": 20, "thickness_A": 14.7, "surface_cell": {"a": 3.66, "b": 7.37, "gamma": 90.0}}}, "values": {"surface_energy_J_per_m2": 1.43, "work_function_eV": 3.05, "tensile_surface_stress_averaged_over_directions_N_per_m": 0.9, "outer_atoms_move_out_from_slab_middle_A": {"Y": -0.12}}, "ground_state": {"method": "r²SCAN", "program": "dft", "energy_above_hull_meV_per_atom": 34, "magnetic_order": "none"}, "notes_on_the_results": {"notes": ["The remaining notes are on the crystal's structure and ground state.", "The crystal lies 34 meV per atom above another structure of this formula, one from the Materials Project in space group Cmmm."]}, "run_times": {"this_property": ["The learned potential PET-OMat, first guess at the structure, which DFT may not use (10 atoms): 9 s on 4 vCPUs (AMD EPYC).", "The learned potential PET-OMat, screening and relaxations of candidate slabs, 3 runs (at most 112 atoms): from 33 s (1 face) to 4.9 min (10 faces) on 16 vCPUs (AMD EPYC), summing to 6.6 min.", "r²SCAN relaxation in a fixed cell, 4 runs (cell with vacuum, 5 steps): from 33 s (20 atoms, 50 k-points) to 67 s (30 atoms, 40 k-points) on 16 vCPUs (AMD EPYC), summing to 3.5 min.", "r²SCAN single point, 7 runs: from 26 s (10 atoms, 1,080 k-points) to 88 s (40 atoms, 48 k-points, cell with vacuum) on 16 vCPUs (AMD EPYC), summing to 5.5 min.", "Together these used 4.2 vCPU-hours.", "These runs were for 4 cuts of its faces together."]}}